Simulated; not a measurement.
{"formula": "Pb2SnO4", "space_group": "P4_2/mbc", "property": "electric field gradients and quadrupole couplings", "method": {"name": "r²SCAN", "program": "dft", "known_error": "In our tests on 74 crystals, 83 quadrupole couplings of various elements lay typically 10% from the measured ones, and within 25% four times in five, though small ones can be far off."}, "notes": ["The gradients are for atoms at rest. Vzz is the tensor's principal value of largest size. A coupling is the size of eQVzz/h, for the isotope's tabulated quadrupole moment Q (Stone, IAEA, INDC(NDS)-0833, 2021). A site's number counts its element's sites in the structure's order.", "Spin–orbit coupling is left out, which can move the gradients at and beside Pb and Sn. In our tests it moved some heavy elements' by next to nothing, and Bi's in Bi₂Se₃ by over half.", "We haven't compared a gradient at Pb with measurement, so the known error doesn't cover it.", "The remaining notes are on the crystal's structure and ground state.", "The gap in r²SCAN is typically 20 to 30% too narrow, by our tests.", "With spin–orbit coupling a gap in r²SCAN is usually too narrow, so it needn't be nearer the real one than the gap without."], "caution": "The crystal's structure or ground state is in some doubt; see the notes after the results.", "structure": {"cell": {"a": 8.807, "c": 6.347}, "sites": [["Pb", "8h", 0.1431, 0.1617, 0], ["Sn", "4d", 0, 0.5, 0.25], ["O", "8g", 0.335, 0.835, 0.25], ["O", "8h", 0.0962, 0.6231, 0]], "relaxed_in": "r²SCAN", "starting_structure": "a calculated one from the Materials Project"}, "values": {"sites": {"Pb": {"Vzz_1e21_V_per_m2": -34.5, "asymmetry": 0.42}, "Sn": {"Vzz_1e21_V_per_m2": 7.14, "asymmetry": 0.35}, "O1": {"Vzz_1e21_V_per_m2": -7.57, "asymmetry": 0.26, "Vzz_axis": "at 90° to its shortest bond (to Sn)", "isotope": "17O", "quadrupole_coupling_size_MHz": 4.68, "highest_NQR_line_MHz": 1.39}, "O2": {"Vzz_1e21_V_per_m2": -5.91, "asymmetry": 0.42, "Vzz_axis": "at right angles to c", "isotope": "17O", "quadrupole_coupling_size_MHz": 3.66, "highest_NQR_line_MHz": 1.06}}}, "ground_state": {"method": "r²SCAN", "program": "dft", "energy_above_hull_meV_per_atom": 0, "magnetic_order": "none"}, "notes_on_the_results": {"notes": ["By Löwdin's projections, O1's p orbital along the axis of Vzz holds 1.84 electrons, and the two across it 1.60 each on average; O2's p orbital along the axis of Vzz holds 1.79 electrons, and the two across it 1.63 each on average. These counts move charge from anions to cations, so they compare only between sites with like neighbours, and to about 0.03 electron. In our tests such counts followed large changes of a gradient, but not always those of about 10%.", "The remaining notes are on the crystal's structure and ground state.", "The ground state's band edges weren't searched for again with spin–orbit coupling, so its gap with that may be too wide."]}, "run_times": {"this_property": ["r²SCAN single point with electric field gradients (28 atoms, 72 k-points): 24 s on 4 vCPUs (AMD EPYC).", "r²SCAN single point (28 atoms, 72 k-points): 32 s on 4 vCPUs (AMD EPYC).", "Together these used 3.7 vCPU-minutes."]}}